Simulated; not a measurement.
{"material": "amorphous Tb₁O₁.₂₉N₀.₁₄ on Si₃Ge", "family": "amorphous insulators on silicon, germanium and other cubic channels", "design": {"channel": "Si3Ge", "host": "Tb", "guest": null, "share": 0.5, "nitrogen": 0.1}, "what": "one periodic stack of amorphous Tb₁O₁.₂₉N₀.₁₄ and Si₃Ge(001), with two interfaces", "formula": "Tb46Ge24N8O73Si64", "method": "A stack is periodic, with two abrupt interfaces on Si₃Ge(001), and has no native oxide, interlayer, hydrogen or fixed charge. The insulator has just enough extra anions to take the electrons of the faces' cut bonds. The channel is an unstrained, ordered cell of eight atoms, and not a random alloy. The insulator was melted and quenched between the faces by the learned potential PET-MAD, with every mass set to 25 u, under restraints that keep the channel whole, its back bonds free of anions, the anions apart and the film unpolarised. Then r²SCAN relaxed it for up to about eight steps at one k-point, with the channel's inner planes held, and lined up the two sides by the potentials at their atoms. The insulator's edges are medians over 6 cells of the glass alone, which PET-MAD quenched and r²SCAN relaxed. They are from PBE0 with 1/ε∞ of exact exchange, in one snapshot of PET-MAD's zero-point and 300 K vibrations. The channel's edges are HSE06's at r²SCAN's lattice, with the valence edge raised as spin–orbit coupling raises r²SCAN's. The code is our DFT code, but for the channel's lattice and spin–orbit shift and the glass's ε∞, which are VASP's.", "check_against_measurements": {"summary": "This method failed its check, against internal photoemission from one group on 12 channels and photoemission from seven groups on silicon. Between channels, a change in the insulator's conduction edge over the channel's valence edge was 0.68 eV off (root mean square), where 0.5 was allowed and predicting no change gives 0.70. A change of insulator was 0.69 eV off for electrons, against 0.64, and 0.87 for holes, against 0.92. Without silica, both were about twice as far off as predicting no change. Against internal photoemission, the conduction edges of insulators other than silica lay 0.5 eV too low on silicon, on average, and 0.5 eV too high on germanium. Barriers for holes were 0.7 eV too high on average, and Al₂O₃'s and HfO₂'s on silicon 0.9 to 2.3 eV too high. Nine of the alloy channels weren't compared, SiGe among them. The channel's gap, which the barrier for electrons subtracts, is unchecked, as are the density, the permittivity and the bonds.", "properties": {}}, "known_limit": "Where our DFT code holds a lanthanide's 4f shell in the core, it uses pslibrary's PAW files with an added f projector. That projector was set by agreement with VASP, so a repeat in VASP isn't wholly independent.", "caveats": ["The potential feels no long-range field, and it sets where the ions near the interface end up, and so the interface's dipole. Melting eight pairs again in r²SCAN moved their mean barriers by up to 0.7 eV, and the standard errors leave that out.", "A stack has a gap if r²SCAN gives it over 0.3 eV at its one k-point. The others are averaged in, and the mean is unsound if they are the majority.", "The learned potential treated Tb as Y. DFT has Tb with its 4f shell in the core, so the edges leave out any 4f levels.", "By our own rule, a cell is partly crystallised if its cations' strongest Bragg peak is over half a perfect crystal's. Glassy ones have 0.15 to 0.4 of it, and some lie between.", "The hybrid's gaps of these glasses can miss those of real films by about 2 eV either way. Silica's is 9.9 eV against a measured 8.9 (Afanas'ev and Stesmans, 2000)."], "this_stack": {"electron_barrier_ev": 1.611, "hole_barrier_ev": 1.608, "r2scan_gap_at_one_k_point_ev": 0.976}, "mean_of_all_stacks": {"electron_barrier_ev": 1.836, "hole_barrier_ev": 1.381, "percent_with_a_gap": 80.0}, "partly_crystallised": false, "strongest_bragg_peak_of_the_cations": 0.261, "mean_atom_of_the_channel_faces": {"bonds_to_insulator_anions": 2.062, "bonds_to_insulator_cations": 0.0, "bonds_along_the_face": 0.0, "share_with_under_four_bonds": 0.0}, "largest_force_left_ev_angstrom": 0.128, "quench_ps": 13.8, "structure_from_learned_potential": {"lattice_angstrom": [[10.99, 0.0, 0.0], [0.0, 10.99, 0.0], [0.0, 0.0, 33.017]], "sites_fractional": [["Si", 0.9877, 0.9694, 0.4199], ["Si", 0.283, 0.2783, 0.4189], ["Si", 0.026, 0.5357, 0.4231], ["Si", 0.2328, 0.7288, 0.4187], ["Si", 0.5272, 0.0077, 0.4151], ["Si", 0.7239, 0.2201, 0.4209], ["Si", 0.4769, 0.4926, 0.4216], ["Si", 0.7807, 0.7596, 0.4132], ["Ge", 0.125, 0.3793, 0.3806], ["Si", 0.3836, 0.1286, 0.3777], ["Ge", 0.1269, 0.8696, 0.3759], ["Si", 0.3756, 0.6271, 0.3765], ["Ge", 0.6215, 0.3732, 0.3796], ["Si", 0.8797, 0.1231, 0.3807], ["Ge", 0.6331, 0.8691, 0.3734], ["Si", 0.8909, 0.6235, 0.3738], ["Si", 0.0007, 0.2508, 0.3367], ["Ge", 0.2528, 0.0038, 0.3349], ["Si", 0.0031, 0.7515, 0.3316], ["Ge", 0.2498, 0.5002, 0.334], ["Si", 0.501, 0.2513, 0.3337], ["Ge", 0.7572, 0.0047, 0.3332], ["Si", 0.4992, 0.7481, 0.3334], ["Ge", 0.7515, 0.4999, 0.3348], ["Si", 0.1236, 0.1264, 0.2913], ["Si", 0.3764, 0.3736, 0.2913], ["Si", 0.1236, 0.6264, 0.2913], ["Si", 0.3764, 0.8736, 0.2913], ["Si", 0.6236, 0.1264, 0.2913], ["Si", 0.8764, 0.3736, 0.2913], ["Si", 0.6236, 0.6264, 0.2913], ["Si", 0.8764, 0.8736, 0.2913], ["Si", 0.9986, 0.0014, 0.2506], ["Si", 0.2514, 0.2486, 0.2506], ["Si", 0.9986, 0.5014, 0.2506], ["Si", 0.2514, 0.7486, 0.2506], ["Si", 0.4986, 0.0014, 0.2506], ["Si", 0.7514, 0.2486, 0.2506], ["Si", 0.4986, 0.5014, 0.2506], ["Si", 0.7514, 0.7486, 0.2506], ["Ge", 0.1236, 0.3736, 0.209], ["Si", 0.3764, 0.1264, 0.209], ["Ge", 0.1236, 0.8736, 0.209], ["Si", 0.3764, 0.6264, 0.209], ["Ge", 0.6236, 0.3736, 0.209], ["Si", 0.8764, 0.1264, 0.209], ["Ge", 0.6236, 0.8736, 0.209], ["Si", 0.8764, 0.6264, 0.209], ["Si", 0.9986, 0.2486, 0.1664], ["Ge", 0.2514, 0.0014, 0.1664], ["Si", 0.9986, 0.7486, 0.1664], ["Ge", 0.2514, 0.5014, 0.1664], ["Si", 0.4986, 0.2486, 0.1664], ["Ge", 0.7514, 0.0014, 0.1664], ["Si", 0.4986, 0.7486, 0.1664], ["Ge", 0.7514, 0.5014, 0.1664], ["Si", 0.1236, 0.1264, 0.1248], ["Si", 0.3764, 0.3736, 0.1248], ["Si", 0.1236, 0.6264, 0.1248], ["Si", 0.3764, 0.8736, 0.1248], ["Si", 0.6236, 0.1264, 0.1248], ["Si", 0.8764, 0.3736, 0.1248], ["Si", 0.6236, 0.6264, 0.1248], ["Si", 0.8764, 0.8736, 0.1248], ["Si", 0.9926, 0.0066, 0.0843], ["Si", 0.2418, 0.2551, 0.0835], ["Si", 0.998, 0.5017, 0.0819], ["Si", 0.2464, 0.7537, 0.0841], ["Si", 0.4976, 1.0, 0.0835], ["Si", 0.7556, 0.2436, 0.0831], ["Si", 0.5024, 0.4976, 0.0853], ["Si", 0.7504, 0.7502, 0.0846], ["Ge", 0.1057, 0.3641, 0.0371], ["Si", 0.3646, 0.1243, 0.0442], ["Ge", 0.1062, 0.8715, 0.043], ["Si", 0.3788, 0.6282, 0.0474], ["Ge", 0.6227, 0.3636, 0.0426], ["Si", 0.8877, 0.1359, 0.0388], ["Ge", 0.6276, 0.8747, 0.042], ["Si", 0.8779, 0.6369, 0.0416], ["Si", 0.0115, 0.2369, 0.978], ["Ge", 0.2099, 0.0217, 0.0023], ["Si", 0.9719, 0.7771, 0.9949], ["Ge", 0.2693, 0.4869, 0.0063], ["Si", 0.4672, 0.2622, 0.003], ["Ge", 0.7765, 0.9838, 0.9983], ["Si", 0.5171, 0.7249, 0.0047], ["Ge", 0.7394, 0.5129, 0.0031], ["Tb", 0.7509, 0.4901, 0.4721], ["O", 0.3255, 0.378, 0.5692], ["Tb", 0.2502, 0.7308, 0.9323], ["O", 0.9315, 0.8248, 0.6922], ["Tb", 0.1568, 0.7355, 0.5072], ["O", 0.3067, 0.8752, 0.7141], ["O", 0.7988, 0.0388, 0.5074], ["O", 0.3166, 0.7649, 0.812], ["O", 0.9276, 0.7759, 0.8695], ["O", 0.6894, 0.0257, 0.9524], ["O", 0.063, 0.3673, 0.8591], ["O", 0.8728, 0.8708, 0.4317], ["Tb", 0.1128, 0.746, 0.8391], ["O", 0.0745, 0.8633, 0.7837], ["O", 0.973, 0.4139, 0.728], ["Tb", 0.1924, 0.038, 0.8962], ["Tb", 0.2896, 0.9294, 0.7774], ["Tb", 0.9168, 0.6061, 0.9107], ["O", 0.7905, 0.3475, 0.7887], ["Tb", 0.4845, 0.9926, 0.9546], ["O", 0.6484, 0.1855, 0.5562], ["O", 0.6289, 0.8408, 0.5209], ["O", 0.4436, 0.0318, 0.8943], ["O", 0.2073, 0.0639, 0.8249], ["O", 0.9573, 0.7271, 0.5259], ["Tb", 0.1296, 0.2793, 0.7302], ["O", 0.3464, 0.7209, 0.5423], ["Tb", 0.0925, 0.1669, 0.6039], ["O", 0.3587, 0.5177, 0.6495], ["O", 0.3765, 0.37, 0.9912], ["O", 0.5397, 0.6629, 0.6909], ["N", 0.0528, 0.5957, 0.6105], ["Tb", 0.6977, 0.2613, 0.9389], ["Tb", 0.0703, 0.7717, 0.6454], ["O", 0.8169, 0.0437, 0.7773], ["O", 0.2696, 0.768, 0.6302], ["Tb", 0.4522, 0.2472, 0.8806], ["N", 0.6097, 0.4187, 0.7224], ["O", 0.803, 0.4405, 0.5313], ["O", 0.0638, 0.6064, 0.7964], ["Tb", 0.7352, 0.2441, 0.625], ["O", 0.7809, 0.4643, 0.9535], ["O", 0.497, 0.9318, 0.4558], ["O", 0.5739, 0.3951, 0.9032], ["Tb", 0.4429, 0.3375, 0.753], ["O", 0.988, 0.0481, 0.8759], ["N", 0.8762, 0.8759, 0.972], ["Tb", 0.9872, 0.7139, 0.7455], ["O", 0.7405, 0.6994, 0.4569], ["O", 0.2757, 0.9526, 0.9581], ["O", 0.9043, 0.2235, 0.589], ["Tb", 0.5922, 0.0348, 0.5083], ["O", 0.2588, 0.2225, 0.895], ["Tb", 0.3367, 0.3134, 0.6487], ["O", 0.7571, 0.2869, 0.4633], ["O", 0.054, 0.9901, 0.4627], ["Tb", 0.9603, 0.552, 0.5524], ["O", 0.4238, 0.6784, 0.8863], ["Tb", 0.5879, 0.4862, 0.659], ["Tb", 0.4513, 0.2111, 0.5748], ["Tb", 0.928, 0.0166, 0.6965], ["O", 0.1286, 0.6117, 0.8908], ["O", 0.2564, 0.36, 0.7727], ["O", 0.1497, 0.5408, 0.5315], ["O", 0.2742, 0.5466, 0.9564], ["Tb", 0.758, 0.704, 0.835], ["O", 0.8003, 0.1617, 0.6817], ["Tb", 0.2651, 0.5849, 0.5919], ["O", 0.0942, 0.0784, 0.7291], ["O", 0.8867, 0.1974, 0.9525], ["O", 0.0399, 0.2433, 0.791], ["O", 0.5906, 0.5836, 0.8239], ["Tb", 0.3842, 0.5763, 0.8226], ["O", 0.1118, 0.1231, 0.9726], ["Tb", 0.2094, 0.2665, 0.8267], ["Tb", 0.8264, 0.2243, 0.5282], ["Tb", 0.8242, 0.9236, 0.902], ["O", 0.8417, 0.5126, 0.8557], ["O", 0.6072, 0.6135, 0.9881], ["O", 0.4146, 0.5544, 0.7579], ["Tb", 0.5713, 0.5916, 0.9188], ["O", 0.2371, 0.855, 0.8822], ["O", 0.7957, 0.4207, 0.6558], ["Tb", 0.4801, 0.7497, 0.4894], ["O", 0.3748, 0.3899, 0.4367], ["Tb", 0.9378, 0.2364, 0.887], ["O", 0.2379, 0.2266, 0.4623], ["O", 0.1242, 0.2109, 0.5374], ["Tb", 0.3404, 0.6765, 0.6935], ["N", 0.1285, 0.6368, 0.4412], ["O", 0.338, 0.4122, 0.8577], ["O", 0.4622, 0.7829, 0.9629], ["Tb", 0.6101, 0.6042, 0.7488], ["O", 0.111, 0.6416, 0.6953], ["N", 0.7365, 0.2083, 0.8754], ["Tb", 0.2233, 0.3662, 0.5142], ["O", 0.0525, 0.3415, 0.9448], ["O", 0.4765, 0.9748, 0.8018], ["Tb", 0.1972, 0.4271, 0.9071], ["Tb", 0.6576, 0.0693, 0.8153], ["O", 0.0668, 0.0026, 0.6462], ["O", 0.678, 0.8988, 0.8541], ["Tb", 0.8231, 0.8478, 0.5008], ["Tb", 0.2068, 0.0605, 0.5009], ["O", 0.622, 0.114, 0.4353], ["Tb", 0.788, 0.3244, 0.7229], ["N", 0.4005, 0.05, 0.5337], ["N", 0.3033, 0.1157, 0.6193], ["O", 0.521, 0.2601, 0.8148], ["Tb", 0.4485, 0.864, 0.8559], ["O", 0.7305, 0.6934, 0.9059], ["O", 0.7997, 0.6705, 0.7711], ["O", 0.9445, 0.4847, 0.4603], ["O", 0.1188, 0.3097, 0.6564], ["O", 0.5326, 0.5551, 0.4628], ["Tb", 0.0015, 0.4743, 0.6624], ["Tb", 0.2473, 0.0351, 0.68], ["Tb", 0.9648, 0.4381, 0.8022], ["O", 0.2959, 0.7906, 0.4594], ["O", 0.5082, 0.1989, 0.9599], ["O", 0.3255, 0.2195, 0.7081], ["N", 0.5374, 0.306, 0.6313], ["Tb", 0.6799, 0.3883, 0.839], ["Tb", 0.0041, 0.0477, 0.7982], ["O", 0.165, 0.9121, 0.5437], ["Tb", 0.325, 0.9136, 0.5788], ["O", 0.0484, 0.7039, 0.9608]]}, "structure_after_r2scan": {"lattice_angstrom": [[10.99, 0.0, 0.0], [0.0, 10.99, 0.0], [0.0, 0.0, 33.017]], "sites_fractional": [["Si", 0.9869, 0.9671, 0.4187], ["Si", 0.2807, 0.2766, 0.4165], ["Si", 0.0235, 0.5357, 0.4215], ["Si", 0.2321, 0.7279, 0.417], ["Si", 0.526, 0.008, 0.4128], ["Si", 0.7229, 0.2211, 0.4187], ["Si", 0.4758, 0.4901, 0.4191], ["Si", 0.7772, 0.76, 0.4108], ["Ge", 0.1229, 0.3786, 0.3798], ["Si", 0.3819, 0.1276, 0.3765], ["Ge", 0.1267, 0.8696, 0.3748], ["Si", 0.3756, 0.6267, 0.3755], ["Ge", 0.6214, 0.3727, 0.3781], ["Si", 0.8812, 0.1244, 0.3807], ["Ge", 0.6302, 0.8687, 0.3718], ["Si", 0.8898, 0.6238, 0.3728], ["Si", 0.0003, 0.2505, 0.3358], ["Ge", 0.2521, 0.0035, 0.3337], ["Si", 0.0028, 0.7515, 0.3308], ["Ge", 0.2492, 0.4998, 0.3334], ["Si", 0.5001, 0.2504, 0.3328], ["Ge", 0.7583, 0.0053, 0.333], ["Si", 0.498, 0.747, 0.3323], ["Ge", 0.7514, 0.5004, 0.3339], ["Si", 0.1236, 0.1264, 0.2913], ["Si", 0.3764, 0.3736, 0.2913], ["Si", 0.1236, 0.6264, 0.2913], ["Si", 0.3764, 0.8736, 0.2913], ["Si", 0.6236, 0.1264, 0.2913], ["Si", 0.8764, 0.3736, 0.2913], ["Si", 0.6236, 0.6264, 0.2913], ["Si", 0.8764, 0.8736, 0.2913], ["Si", 0.9986, 0.0014, 0.2506], ["Si", 0.2514, 0.2486, 0.2506], ["Si", 0.9986, 0.5014, 0.2506], ["Si", 0.2514, 0.7486, 0.2506], ["Si", 0.4986, 0.0014, 0.2506], ["Si", 0.7514, 0.2486, 0.2506], ["Si", 0.4986, 0.5014, 0.2506], ["Si", 0.7514, 0.7486, 0.2506], ["Ge", 0.1236, 0.3736, 0.209], ["Si", 0.3764, 0.1264, 0.209], ["Ge", 0.1236, 0.8736, 0.209], ["Si", 0.3764, 0.6264, 0.209], ["Ge", 0.6236, 0.3736, 0.209], ["Si", 0.8764, 0.1264, 0.209], ["Ge", 0.6236, 0.8736, 0.209], ["Si", 0.8764, 0.6264, 0.209], ["Si", 0.9986, 0.2486, 0.1664], ["Ge", 0.2514, 0.0014, 0.1664], ["Si", 0.9986, 0.7486, 0.1664], ["Ge", 0.2514, 0.5014, 0.1664], ["Si", 0.4986, 0.2486, 0.1664], ["Ge", 0.7514, 0.0014, 0.1664], ["Si", 0.4986, 0.7486, 0.1664], ["Ge", 0.7514, 0.5014, 0.1664], ["Si", 0.1236, 0.1264, 0.1248], ["Si", 0.3764, 0.3736, 0.1248], ["Si", 0.1236, 0.6264, 0.1248], ["Si", 0.3764, 0.8736, 0.1248], ["Si", 0.6236, 0.1264, 0.1248], ["Si", 0.8764, 0.3736, 0.1248], ["Si", 0.6236, 0.6264, 0.1248], ["Si", 0.8764, 0.8736, 0.1248], ["Si", 0.9932, 0.0056, 0.0843], ["Si", 0.2419, 0.2552, 0.0832], ["Si", 0.9991, 0.5005, 0.0819], ["Si", 0.2478, 0.7529, 0.0843], ["Si", 0.4978, 0.9995, 0.0833], ["Si", 0.7555, 0.2433, 0.0826], ["Si", 0.5035, 0.4972, 0.0851], ["Si", 0.7508, 0.7498, 0.0843], ["Ge", 0.108, 0.3659, 0.036], ["Si", 0.3661, 0.1245, 0.0437], ["Ge", 0.109, 0.8708, 0.0431], ["Si", 0.3806, 0.6286, 0.0473], ["Ge", 0.6228, 0.3643, 0.0413], ["Si", 0.8865, 0.1332, 0.038], ["Ge", 0.6272, 0.8752, 0.0416], ["Si", 0.8807, 0.6368, 0.0413], ["Si", 0.0111, 0.2343, 0.9796], ["Ge", 0.2107, 0.0213, 0.0022], ["Si", 0.9757, 0.7771, 0.9949], ["Ge", 0.2732, 0.4868, 0.0068], ["Si", 0.4661, 0.2636, 0.0021], ["Ge", 0.7777, 0.9805, 0.998], ["Si", 0.518, 0.7253, 0.0048], ["Ge", 0.7409, 0.5155, 0.0027], ["Tb", 0.7466, 0.4906, 0.4705], ["O", 0.3294, 0.3818, 0.5654], ["Tb", 0.2538, 0.7339, 0.933], ["O", 0.9319, 0.8191, 0.6923], ["Tb", 0.1546, 0.7377, 0.5059], ["O", 0.3049, 0.8716, 0.7127], ["O", 0.7981, 0.0408, 0.5046], ["O", 0.3194, 0.7685, 0.8103], ["O", 0.9305, 0.7758, 0.8678], ["O", 0.6892, 0.0199, 0.9522], ["O", 0.0619, 0.3682, 0.8596], ["O", 0.8686, 0.8719, 0.4284], ["Tb", 0.1166, 0.7476, 0.839], ["O", 0.073, 0.8619, 0.7824], ["O", 0.9729, 0.4162, 0.7276], ["Tb", 0.1902, 0.0383, 0.8976], ["Tb", 0.2888, 0.9328, 0.776], ["Tb", 0.9207, 0.6097, 0.9106], ["O", 0.7899, 0.3451, 0.7886], ["Tb", 0.4853, 0.9936, 0.9558], ["O", 0.6472, 0.1842, 0.5543], ["O", 0.6279, 0.8425, 0.5189], ["O", 0.4457, 0.0335, 0.8948], ["O", 0.207, 0.0632, 0.825], ["O", 0.9547, 0.7276, 0.5246], ["Tb", 0.1294, 0.2785, 0.7306], ["O", 0.3446, 0.7207, 0.5403], ["Tb", 0.0912, 0.1628, 0.6041], ["O", 0.361, 0.5147, 0.6479], ["O", 0.371, 0.3657, 0.9878], ["O", 0.5416, 0.6623, 0.6895], ["N", 0.054, 0.5946, 0.609], ["Tb", 0.6984, 0.2708, 0.9395], ["Tb", 0.0715, 0.7705, 0.6449], ["O", 0.8207, 0.0448, 0.7729], ["O", 0.2712, 0.7647, 0.6293], ["Tb", 0.455, 0.2486, 0.8815], ["N", 0.6104, 0.4173, 0.7205], ["O", 0.7968, 0.4428, 0.53], ["O", 0.0771, 0.6029, 0.7963], ["Tb", 0.7372, 0.2388, 0.625], ["O", 0.7824, 0.4723, 0.9523], ["O", 0.4949, 0.9326, 0.4534], ["O", 0.5748, 0.4028, 0.903], ["Tb", 0.4447, 0.336, 0.7532], ["O", 0.9875, 0.0465, 0.875], ["N", 0.8797, 0.8749, 0.9719], ["Tb", 0.9945, 0.7056, 0.7448], ["O", 0.7359, 0.7011, 0.4543], ["O", 0.2749, 0.9496, 0.958], ["O", 0.9043, 0.2257, 0.5874], ["Tb", 0.5899, 0.0352, 0.5062], ["O", 0.2603, 0.2221, 0.8951], ["Tb", 0.3397, 0.309, 0.6493], ["O", 0.7543, 0.2877, 0.4614], ["O", 0.0527, 0.9773, 0.4622], ["Tb", 0.9581, 0.552, 0.551], ["O", 0.4256, 0.681, 0.885], ["Tb", 0.5904, 0.4847, 0.657], ["Tb", 0.4507, 0.2148, 0.5733], ["Tb", 0.9248, 0.011, 0.7017], ["O", 0.1313, 0.6124, 0.8903], ["O", 0.2568, 0.36, 0.7726], ["O", 0.1468, 0.5413, 0.5298], ["O", 0.273, 0.5492, 0.9572], ["Tb", 0.7606, 0.7053, 0.8331], ["O", 0.804, 0.1576, 0.6815], ["Tb", 0.2657, 0.5833, 0.5902], ["O", 0.0987, 0.076, 0.7308], ["O", 0.8838, 0.1984, 0.9538], ["O", 0.0391, 0.2434, 0.7912], ["O", 0.5912, 0.5863, 0.8225], ["Tb", 0.3834, 0.5774, 0.8223], ["O", 0.1118, 0.1201, 0.972], ["Tb", 0.2098, 0.2672, 0.8274], ["Tb", 0.8237, 0.2262, 0.527], ["Tb", 0.8181, 0.9174, 0.9026], ["O", 0.84, 0.5186, 0.8549], ["O", 0.6097, 0.6161, 0.9877], ["O", 0.4176, 0.5488, 0.7572], ["Tb", 0.5746, 0.6003, 0.9188], ["O", 0.2421, 0.8571, 0.8813], ["O", 0.7961, 0.4163, 0.6546], ["Tb", 0.4777, 0.7491, 0.4877], ["O", 0.3732, 0.3874, 0.4338], ["Tb", 0.9382, 0.2344, 0.8889], ["O", 0.233, 0.2243, 0.4596], ["O", 0.1267, 0.2117, 0.5365], ["Tb", 0.3413, 0.6736, 0.6922], ["N", 0.127, 0.6361, 0.4389], ["O", 0.3393, 0.412, 0.858], ["O", 0.4634, 0.7796, 0.9621], ["Tb", 0.612, 0.6017, 0.7474], ["O", 0.1142, 0.6362, 0.6934], ["N", 0.7351, 0.2117, 0.8755], ["Tb", 0.2218, 0.3669, 0.5118], ["O", 0.0528, 0.3365, 0.9448], ["O", 0.4775, 0.9804, 0.8], ["Tb", 0.1985, 0.4261, 0.9085], ["Tb", 0.6594, 0.0728, 0.8136], ["O", 0.0651, 0.0018, 0.6478], ["O", 0.6793, 0.9011, 0.8507], ["Tb", 0.8218, 0.8489, 0.4983], ["Tb", 0.2063, 0.06, 0.5005], ["O", 0.6216, 0.114, 0.432], ["Tb", 0.7894, 0.3214, 0.7227], ["N", 0.3984, 0.0497, 0.5322], ["N", 0.3026, 0.1145, 0.618], ["O", 0.5221, 0.2607, 0.8144], ["Tb", 0.4489, 0.8685, 0.855], ["O", 0.7341, 0.7077, 0.9055], ["O", 0.8087, 0.6587, 0.7702], ["O", 0.9417, 0.4832, 0.4584], ["O", 0.1187, 0.306, 0.6554], ["O", 0.5295, 0.5536, 0.4604], ["Tb", 0.0017, 0.4708, 0.6611], ["Tb", 0.2447, 0.0338, 0.68], ["Tb", 0.9649, 0.4398, 0.8027], ["O", 0.2945, 0.791, 0.4574], ["O", 0.5113, 0.2011, 0.9592], ["O", 0.3264, 0.2164, 0.7085], ["N", 0.5384, 0.303, 0.6299], ["Tb", 0.679, 0.3919, 0.8388], ["Tb", 0.0051, 0.0463, 0.8004], ["O", 0.1639, 0.9128, 0.5443], ["Tb", 0.3267, 0.9154, 0.5786], ["O", 0.052, 0.7072, 0.9598]]}, "definitions": "The barrier for holes is the channel's valence edge less the insulator's, and that for electrons is the insulator's conduction edge less the channel's. By our own rule, the glass's valence edge passes over one filled level for every 20 anions, which in oxides usually puts it 0.2 to 0.7 eV under the highest, and with nitrogen can put it further. Its conduction edge passes over up to as many empty levels that are spread over fewer than ten atoms.", "run_times": ["r²SCAN and HSE06 on the channel's crystal in our DFT code (8 atoms): 120 s on 16 vCPUs (Intel Xeon).", "melt, quench and vibrations of the glass with PET-MAD, 6 runs (97 atoms): 5,318 to 5,458 s each on 4 vCPUs (AMD EPYC).", "r²SCAN relaxation of the glass in our DFT code, 6 runs (97 atoms): 115 to 506 s each on 16 vCPUs (AMD EPYC, Intel Xeon).", "levels of the glass in our DFT code, once with HSE06 and twice with dielectric-dependent PBE0, 6 runs (97 atoms): 297 to 489 s each on 16 vCPUs (AMD EPYC, Intel Xeon).", "melt and quench of the insulator on the channel with PET-MAD, 10 runs (215 atoms): 557 to 1,071 s each on 16 vCPUs (AMD EPYC, Intel Xeon).", "r²SCAN relaxation of the stack in our DFT code, 10 runs (215 atoms): 243 to 434 s each on 16 vCPUs (AMD EPYC, Intel Xeon)."]}